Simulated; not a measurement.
{"formula": "PrVO3", "space_group": "P2_1/c", "property": "Bader charges", "method": {"name": "r²SCAN+U (U = 1 eV on V), with Bader's analysis of the density", "program": "our DFT code", "known_error": "In our tests on ten compounds of lanthanides with 4f in the core, our DFT code's charge on the lanthanide was 0.03 to 0.08 e higher than VASP's, and no other element's differed by more."}, "notes": ["A Bader charge is not an oxidation state: in a salt it's usually smaller, and in an alloy it also counts how the atoms share the space.", "Our own script averages the atoms' charges, and gives any maximum of the density on a bond between two like atoms of a non-metal or metalloid to those atoms.", "The remaining notes are on the crystal's structure and ground state.", "Pr is calculated as trivalent, with its 4f electrons held in the core, so their moment and levels are left out. Its PAW file is pslibrary's, regenerated with an added f projector that was set by agreement with VASP.", "Pr's filled 4f level can really lie above the anions' bands, and narrow the gap greatly.", "In our tests on oxides, the gap in r²SCAN with a U missed measured ones by 0.5 eV on average, and was about as often too wide as too narrow.", "r²SCAN+U can choose the wrong magnetic order, or give one to a crystal that really has none.", "With a U, an order of the d orbitals can distort a crystal far more than it really does."], "values": {"mean_charges_e": {"Pr": 2.2, "V": 1.93, "O": -1.38}, "mean_basin_volumes_Å3": {"Pr": 16.4, "V": 7.6, "O": 12.1}}, "structure": {"cell": {"a": 5.49, "b": 5.575, "c": 9.539, "beta": 124.44}, "sites": [["Pr", "4e", 0.238, 0.0445, 0.7487], ["V", "2a", 0, 0, 0], ["V", "2d", 0.5, 0, 0.5], ["O", "4e", 0.1603, 0.2155, 0.455], ["O", "4e", 0.2483, 0.7122, 0.4587], ["O", "4e", 0.336, 0.0194, 0.2543]], "relaxed_in": "r²SCAN+U (U = 1 eV on V)", "starting_structure": "a calculated one from the Materials Project"}, "ground_state": {"method": "r²SCAN+U", "program": "our DFT code", "energy_above_hull_meV_per_atom": 0, "magnetic_order_without_4f_moments": "antiferromagnetic"}, "notes_on_the_results": {"notes": ["The remaining notes are on the crystal's structure and ground state.", "The crystal's relaxation began in space group Pnma with 20 atoms in the primitive cell, and didn't keep that symmetry."]}, "run_times": {"this_property": ["Our DFT code, r²SCAN+U single point with Bader charges (40 atoms, 75 k-points, spin-polarised): 1.9 min on 16 vCPUs (AMD EPYC)."]}}